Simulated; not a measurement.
{"formula": "Sr3InCrO6", "space_group": "R-3c", "property": "orbital make-up of the electronic states", "method": {"name": "r²SCAN+U (U = 1 eV on Cr), with Löwdin's projections of the states", "program": "our DFT code", "known_error": "In our tests on eleven compounds of Cr to Ni, VASP's U, which acts on other orbitals than our DFT code's, gave the d states 1 to 9 points more of the valence edge, in one made the lowest empty state another band's, and moved the d states' centre up by up to 0.4 eV and the anion's p down by up to 0.6 in the five where those were compared, while another choice of orbitals often changes a share by 10 to 60% of itself."}, "notes": ["Our DFT code projects the states on free atoms' orbitals, made orthogonal by Löwdin's method, and our own script averages over energy, so counts and shares are approximate.", "A shell's centre is the mean energy of the middle 80% of its filled states, over all its element's atoms, and its marks are the means around their 10% and 90% points. Its count includes its share of the bonds, so a formally empty shell has one too.", "What a shell has below the lowest energy that is counted, as in the 2s bands of N, O and F, is left out, so its count can be short.", "Energies are from the valence-band top, and states are counted down to −12 eV, or −17 for In 5s. A shell may have gaps between its marks, so its centre is a mean and needn't be a level. Weight in a distant band can pull a mark far out, and the centre too.", "The U lowers the filled states of the shell that it acts on and raises the empty ones, so these figures depend on its size.", "The shares of the highest filled and the lowest empty state are means over any states that are degenerate with them. Those within 0.3 eV can differ, since a flatter band nearby can outweigh that state.", "The empty d shell of Sr is projected on for the shares, and not for the counts.", "The d shell of Sr is wide enough to take in part of the neighbours' states, so its weight in the filled states can be too high.", "These states are calculated without spin–orbit coupling, which would split In 5p.", "The remaining notes are on the crystal's structure and ground state.", "In our tests on oxides, the gap in r²SCAN with a U missed measured ones by 0.5 eV on average, and was about as often too wide as too narrow.", "r²SCAN+U can choose the wrong magnetic order, or give one to a crystal that really has none."], "caution": "Some of these results are doubtful; see the notes after them.", "values": {"filled_shells": {"In 5s": {"electrons_per_atom": 0.6, "centre_eV": -5.47, "lower_mark_eV": -5.9, "upper_mark_eV": -2.7}, "In 5p": {"electrons_per_atom": 0.8, "centre_eV": -3.45, "lower_mark_eV": -4.3, "upper_mark_eV": -1.6}, "Cr 3d": {"electrons_per_atom": 4.1, "centre_eV": -1.92, "lower_mark_eV": -4.4, "upper_mark_eV": 0.0}, "O 2p": {"electrons_per_atom": 5.2, "centre_eV": -2.45, "lower_mark_eV": -4.2, "upper_mark_eV": -1.2}}, "shares_within_0.3_eV_of_the_valence_band_top_percent": {"Cr 3d": 59, "O 2p": 33, "Sr 4d": 3, "In 5p": 1, "the rest": 3}, "shares_within_0.3_eV_of_the_conduction_band_bottom_percent": {"In 5s": 23, "O 2p": 17, "Sr 4d": 7, "Cr 3d": 2, "In 5p": 1, "the rest": 52}, "shares_of_the_highest_filled_state_percent": {"Cr 3d": 58, "O 2p": 35, "Sr 4d": 2, "In 5p": 2, "the rest": 3}, "shares_of_the_lowest_empty_state_percent": {"In 5s": 22, "O 2p": 14, "Sr 4d": 6, "Cr 3d": 1, "the rest": 57}}, "structure": {"cell": {"a": 9.693, "c": 11.169}, "sites": [["Sr", "18e", 0.3661, 0, 0.25], ["In", "6a", 0, 0, 0.25], ["Cr", "6b", 0, 0, 0], ["O", "36f", 0.0207, 0.1729, 0.3886]], "relaxed_in": "r²SCAN+U (U = 1 eV on Cr)", "starting_structure": "a calculated one from the Materials Cloud three-dimensional crystals database, as copied in the data set Massive Atomic Diversity"}, "ground_state": {"method": "r²SCAN+U", "program": "our DFT code", "energy_above_hull_meV_per_atom": 0, "magnetic_order": "antiferromagnetic"}, "notes_on_the_results": {"notes": ["The rest of the states lies in shells that aren't named, such as most elements' outer s, or in no orbital, as between the atoms. At the conduction-band bottom it is so large that the named shells are a poor description. Most metals' empty p shells aren't projected on, so their neighbours' counts and shares take in part of that weight."]}, "run_times": {"this_property": ["Our DFT code, r²SCAN+U single point with density of states, 2 runs (22 atoms, 4×4×4 k-mesh, 9×9×9 k-mesh for the density of states, spin-polarised): 52 to 95 s each on 16 vCPUs.", "Of these, the runs added for the analysis of the shells used 25 vCPU-minutes.", "Of these, the runs added for the analysis of the band edges used 14 vCPU-minutes."]}}